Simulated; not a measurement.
{"formula": "Sr2SiSe4", "space_group": "Ama2", "property": "Bader charges", "method": {"name": "r²SCAN+rVV10, with Bader's analysis of the density", "program": "our DFT code", "known_error": "In our tests on over 100 crystals, our DFT code's and VASP's mean charges of an element differed by 0.01 e in the median, and by about 0.3 e at most, in perchlorates, where our DFT code's match a calculation with all the electrons."}, "notes": ["A Bader charge is not an oxidation state: in a salt it's usually smaller, and in an alloy it also counts how the atoms share the space.", "Our own script averages the atoms' charges, and gives any maximum of the density on a bond between two like atoms of a non-metal or metalloid to those atoms.", "The remaining notes are on the crystal's structure and ground state.", "The gap in r²SCAN+rVV10 is typically 20 to 30% too narrow, by our tests."], "values": {"mean_charges_e": {"Sr": 1.53, "Si": 2.22, "Se": -1.32}, "mean_basin_volumes_Å3": {"Sr": 20.1, "Si": 8.2, "Se": 37.3}}, "structure": {"cell": {"a": 10.167, "b": 10.503, "c": 7.4}, "sites": [["Sr", "4a", 0, 0, 0], ["Sr", "4b", 0.25, 0.1908, 0.4417], ["Si", "4b", 0.25, 0.2733, 0.9589], ["Se", "4b", 0.25, 0.0815, 0.8123], ["Se", "4b", 0.25, 0.4267, 0.7387], ["Se", "8c", 0.0653, 0.2844, 0.1328]], "relaxed_in": "r²SCAN+rVV10", "starting_structure": "a calculated one, made by putting other elements into a structure from the Materials Project or the Crystallography Open Database and relaxing it with the learned potential PET-OMat"}, "ground_state": {"method": "r²SCAN+rVV10", "program": "our DFT code", "energy_above_hull_meV_per_atom": 10, "magnetic_order": "none"}, "notes_on_the_results": {"notes": ["The remaining notes are on the crystal's structure and ground state.", "The crystal lies 10 meV per atom above another structure of this formula, one from our own calculations in space group P2_1."]}, "run_times": {"this_property": ["Our DFT code, r²SCAN+rVV10 single point with Bader charges (14 atoms, 96 k-points): 56 s on 4 vCPUs (AMD EPYC)."]}}